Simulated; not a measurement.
{"formula": "Pd2ZnAl2", "space_group": "P-3m1", "property": "relaxed structure and formation energy", "method": {"name": "r²SCAN", "program": "dft", "known_error": "On alloys and other crystals with few anions or none in our tests, it missed measured formation enthalpies by 0.05 eV per atom and volumes by 1.5% on average. Its competing phases and elements may have used any of our builds. Put on one zero, their energies agreed within 0.13 meV per atom in nine of ten, but about one magnetic run in fifty ended in another state."}, "notes": ["A learned potential took the relaxation's first steps, and DFT finished it. No distortion of lower symmetry was looked for, except any that an order of spins or orbitals brings, so the crystal may be unstable against one.", "The hull is built from a list of measured and predicted phases of these elements, in the same method. Most of those were relaxed by a learned potential and then loosely by DFT, which in a few left the potential's cell as it was.", "In our tests the cohesive energies of 22 transition metals missed by 0.4 eV per atom on average, and a compound carries its elements' errors in proportion.", "The states at the Fermi level are averaged over about 0.1 eV.", "The formation energy is relative to fcc Pd (ferromagnetic in r²SCAN, unlike the real metal; the moments lower that metal by about 10 meV per Pd atom), hcp Zn and fcc Al.", "Our list of phases has no other structure of this formula, so none was compared."], "structure": {"cell": {"a": 4.21, "c": 5.167}, "sites": [["Pd", "2d", "1/3", "2/3", 0.1649], ["Zn", "1a", 0, 0, 0], ["Al", "2d", "1/3", "2/3", 0.6511]], "relaxed_in": "r²SCAN", "before_relaxation": {"source": "a calculated one from the Alexandria database", "space_group": "P-3m1", "cell": {"a": 4.261, "c": 5.184}, "sites": [["Pd", "2d", "1/3", "2/3", 0.1653], ["Zn", "1a", 0, 0, 0], ["Al", "2d", "1/3", "2/3", 0.6521]]}}, "values": {"formation_energy_eV_per_atom": -0.668, "energy_above_hull_meV_per_atom": 78, "cohesive_energy_eV_per_atom": 4.04, "band_gap_eV": 0.0, "states_at_fermi_level_per_eV_per_atom": 0.32, "unenhanced_sommerfeld_coefficient_mJ_per_K2_per_mol_of_atoms": 0.75, "density_g_per_cm3": 6.95, "volume_Å3_per_atom": 15.86, "magnetic_order": "none", "dimensions_of_bonding": 3, "is_polar": false, "nearest_neighbours_Å": {"Pd–Al": 2.51, "Pd–Zn": 2.58}, "neighbours": {"Pd": "5 Al (1 at 2.51, 3 at 2.61 and 1 at 2.66 Å), 3 Zn at 2.58 Å and 3 Pd at 2.97 Å", "Zn": "6 Pd at 2.58 Å and 6 Al at 3.03 Å", "Al": "5 Pd (1 at 2.51, 3 at 2.61 and 1 at 2.66 Å), 3 Al at 2.89 Å and 3 Zn at 3.03 Å"}, "lowest_mixture_of_other_formulas": [{"formula": "PdAl", "space_group": "P2_13", "share_of_atoms": 0.582, "formation_energy_eV_per_atom": -0.926, "structure_is_from": "the Materials Project"}, {"formula": "Pd2Zn11", "space_group": "I-43m", "share_of_atoms": 0.236, "formation_energy_eV_per_atom": -0.261, "structure_is_by_analogy": true}, {"formula": "Pd2Al3", "space_group": "P-3m1", "share_of_atoms": 0.182, "formation_energy_eV_per_atom": -0.804, "structure_is_from": "the Materials Project"}], "energy_above_that_mixture_meV_per_atom": 78}, "notes_on_the_results": {"notes": ["No lower state came from starting with parallel spins."]}, "run_times": {"relaxation_and_ground_state": ["The learned potential PET-MAD, first guess at the structure, which DFT may not use (5 atoms): 16 s on 4 vCPUs (AMD EPYC).", "r²SCAN single point, 5 runs (5 atoms): from 8 s to 14 s (both of those: 525 k-points, spin-polarised, light settings) on 4 vCPUs (Intel Xeon), summing to 55 s.", "r²SCAN relaxation (5 atoms, 525 k-points, 4 steps): 15 s on 4 vCPUs (Intel Xeon).", "r²SCAN single point with band energies (5 atoms, 800 k-points, bands at 330 k-points): 14 s on 4 vCPUs (Intel Xeon).", "Together these used 6.7 vCPU-minutes."]}}